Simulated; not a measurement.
{"formula": "LiBaPuO5", "space_group": "C2/c", "property": "relaxed structure and formation energy", "method": {"name": "r²SCAN+U (U = 1 eV on Pu)", "program": "dft", "known_error": "On 18 oxides and halides of Np and Pu in our tests, each left out of the fit of its elements' energies, it missed measured formation enthalpies by 0.04 eV per atom on average, but, partly against estimated enthalpies, it put some halides 0.05 to 0.27 too low."}, "notes": ["A learned potential took the relaxation's first steps, and DFT finished it. No distortion of lower symmetry was looked for, except any that an order of spins or orbitals brings, so the crystal may be unstable against one.", "The values with spin–orbit coupling rest on a further run, with no atom moved and the spins started along c. All the others leave it out.", "The hull is built from a list of measured and predicted phases of these elements, in the same method. Most of those were relaxed by a learned potential and then loosely by DFT, which in a few left the potential's cell as it was.", "The energies of the metals with a U, and of O₂, F₂ and Cl₂, each have a shift that is fitted to measured formation enthalpies.", "The density takes Pu's mass number as 244.", "A label such as O1 counts that element's sites, in the structure's order.", "The formation energy is relative to bcc Li, bcc Ba, Pu's fitted energy and O₂'s fitted energy.", "Our list of phases has no other structure of this formula, so none was compared.", "The moments on plutonium are the spins alone, without the orbital moment, which opposes the spin and is usually as large or larger. The real moments on plutonium, and their order, may be quite different, or they may vanish.", "Plutonium has no stable isotope, so this crystal is radioactive.", "The formation energy isn't corrected for spin–orbit coupling.", "In our tests on NpO₂ and PuO₂, the gap in r²SCAN+U was 0.9 to 1.4 eV too narrow (against the measured gaps in McCleskey et al., J. Appl. Phys. 113, 013515, 2013).", "With spin–orbit coupling a gap in r²SCAN+U is usually too narrow, so it needn't be nearer the real one than the gap without.", "r²SCAN+U can choose the wrong magnetic order, or give one to a crystal that really has none."], "caution": "Some of these results are doubtful; see the notes after them.", "values": {"formation_energy_eV_per_atom": -2.625, "energy_above_hull_meV_per_atom": 46, "band_gap_eV": 1.94, "gap_is_direct": false, "least_direct_gap_eV": 1.97, "density_g_per_cm3": 6.11, "volume_Å3_per_atom": 15.91, "magnetic_order": "antiferromagnetic", "kind_of_order_is_decided_in_this_method": true, "net_moment_μB_per_formula_unit": 0.0, "band_gap_with_spin_orbit_eV": 1.43, "dimensions_of_bonding": 3, "is_polar": false, "nearest_neighbours_Å": {"Pu–O": 1.92, "Li–O": 2.0, "Ba–O": 2.58}, "neighbours": {"Li": "4 O (2 at 2.00 and 2 at 2.10 Å) [LiO₄ tetrahedron, angles 99 to 115°]", "Ba": "7 O at 2.58 to 2.88 Å", "Pu": "6 O (2 at 1.92, 2 at 1.96 and 2 at 2.11 Å) [PuO₆ octahedron, angles 87 to 93°]", "O1": "2 Pu at 2.11 Å (145° apart) and 1 Ba at 2.58 Å", "O2": "1 Pu at 1.96 Å, 1 Li at 2.00 Å and 2 Ba at 2.71 and 2.88 Å", "O3": "1 Pu at 1.92 Å, 1 Li at 2.10 Å and 1 Ba at 2.69 Å"}, "shortest_distances_of_other_pairs_Å": {"Li–Ba": 3.54, "Li–Pu": 3.56, "Ba–Pu": 3.7}, "lowest_mixture_of_other_formulas": [{"formula": "BaPuO4", "space_group": "Pbcm", "share_of_atoms": 0.5, "formation_energy_eV_per_atom": -2.996, "structure_is_by_analogy": true}, {"formula": "Li5PuO6", "space_group": "C2/m", "share_of_atoms": 0.25, "formation_energy_eV_per_atom": -2.348, "structure_is_from": "Alexandria"}, {"formula": "LiBa2PuO6", "space_group": "C2/m", "share_of_atoms": 0.208, "formation_energy_eV_per_atom": -2.814, "structure_is_from": "Alexandria"}, {"formula": "O2", "share_of_atoms": 0.042}], "energy_above_that_mixture_meV_per_atom": 46}, "structure": {"cell": {"a": 7.125, "b": 9.687, "c": 8.046, "beta": 113.52}, "sites": [["Li", "4e", 0, 0.3031, 0.25], ["Ba", "4e", 0, 0.6681, 0.25], ["Pu", "4a", 0, 0, 0], ["O", "4e", 0, 0.9346, 0.25], ["O", "8f", 0.0864, 0.1882, 0.0864], ["O", "8f", 0.2184, 0.4442, 0.4137]], "relaxed_in": "r²SCAN+U (U = 1 eV on Pu)", "before_relaxation": {"source": "a calculated one from the Alexandria database", "space_group": "C2/c", "cell": {"a": 7.302, "b": 9.802, "c": 8.149, "beta": 114.8}, "sites": [["Li", "4e", 0, 0.3036, 0.25], ["Ba", "4e", 0, 0.6705, 0.25], ["Pu", "4a", 0, 0, 0], ["O", "4e", 0, 0.9396, 0.25], ["O", "8f", 0.0845, 0.1894, 0.0837], ["O", "8f", 0.2189, 0.4451, 0.4066]]}}, "notes_on_the_results": {"notes": ["Through its 4 O, Li shares an edge with 1 Ba, and corners with 4 Ba and 4 Pu. Through its 7 O, Ba shares edges with 1 Li, 2 Ba and 4 Pu, and corners with 4 Li. Through its 6 O, Pu shares edges with 4 Ba, and corners with 4 Li and 2 Pu (Pu–O–Pu 145°).", "Occupations of the f shells' natural orbitals, out of 1 for each spin, with U = 1 eV on Pu: Pu, majority 0.99, 0.57, 0.54, 0.38, 0.25, 0.23, 0.20 and minority 0.44, 0.40, 0.26, 0.22, 0.21, 0.18, 0.00. These 5f orbitals are found without spin–orbit coupling, which would mix them, so the real states are combinations of them.", "The electrons with a U may settle in several states, and this is the lowest that a search found in this cell.", "The band gap is indirect, from the zone-boundary point k = (0, 1, 0) to Γ. The least direct gap lies at the zone-boundary point k = (0, 1, 0). Here k is in the reciprocal axes of the conventional cell."]}, "run_times": {"relaxation_and_ground_state": ["The learned potential PET-OMat, first guess at the structure, which DFT may not use (16 atoms): 11 s on 4 vCPUs (AMD EPYC).", "r²SCAN+U single point, 14 runs: from 16 s (16 atoms, 24 k-points, light settings) to 2.1 min (32 atoms, 12 k-points, spin-polarised, light settings) on 4 vCPUs (Intel Xeon), summing to 11 min.", "r²SCAN+U single point, 5 runs (spin-polarised): from 19 s (16 atoms, 45 k-points) to 74 s (16 atoms, 180 k-points) on 16 vCPUs, summing to 3.6 min.", "r²SCAN+U search for the lowest filling of the orbitals, 2 runs (16 atoms, 12 k-points, spin-polarised, light settings): 37 s to 2.2 min each on 4 vCPUs (Intel Xeon).", "r²SCAN+U relaxation (16 atoms, 45 k-points, spin-polarised, 11 steps): 1.8 min on 16 vCPUs (Intel Xeon).", "r²SCAN+U single point with band energies, 4 runs (16 atoms, spin-polarised): from 23 s (24 k-points, bands at 17 k-points) to 1.7 min (180 k-points, bands at 34 k-points) on 16 vCPUs (Intel Xeon), summing to 5.1 min.", "r²SCAN+U+SOC single point with band energies, 2 runs (16 atoms, 24 k-points): 56 s (bands at 17 k-points) and 5.9 min (with a search for the band edges over many further k-points) on 16 vCPUs (Intel Xeon).", "Together these used 5.6 vCPU-hours."]}}